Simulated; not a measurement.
{"material": "amorphous Al₀.₉Mg₀.₁O₁.₄₅ on SiGe", "family": "amorphous insulators on silicon, germanium and other cubic channels", "design": {"channel": "SiGe", "host": "Al", "guest": "Mg", "share": 0.1, "nitrogen": 0}, "what": "one periodic stack of amorphous Al₀.₉Mg₀.₁O₁.₄₅ and SiGe(001), with two interfaces", "formula": "Al54Mg6Ge44O103Si44", "method": "A stack is periodic, with two abrupt interfaces on SiGe(001), and has no native oxide, interlayer, hydrogen or fixed charge. The insulator has just enough extra anions to take the electrons of the faces' cut bonds. The channel is an unstrained, ordered cell of eight atoms, and not a random alloy. The insulator was melted and quenched between the faces by the learned potential PET-MAD, with every mass set to 25 u, under restraints that keep the channel whole, its back bonds free of anions, the anions apart and the film unpolarised. Then r²SCAN relaxed it for up to about eight steps at one k-point, with the channel's inner planes held, and lined up the two sides by the potentials at their atoms. The insulator's edges are medians over 6 cells of the glass alone, which PET-MAD quenched and r²SCAN relaxed. They are from PBE0 with 1/ε∞ of exact exchange, in one snapshot of PET-MAD's zero-point and 300 K vibrations. The channel's edges are HSE06's at r²SCAN's lattice, with the valence edge raised as spin–orbit coupling raises r²SCAN's. The code is our DFT code, but for the channel's lattice and spin–orbit shift and the glass's ε∞, which are VASP's.", "check_against_measurements": {"summary": "This method failed its check, against internal photoemission from one group on 12 channels and photoemission from seven groups on silicon. Between channels, a change in the insulator's conduction edge over the channel's valence edge was 0.68 eV off (root mean square), where 0.5 was allowed and predicting no change gives 0.70. A change of insulator was 0.69 eV off for electrons, against 0.64, and 0.87 for holes, against 0.92. Without silica, both were about twice as far off as predicting no change. Against internal photoemission, the conduction edges of insulators other than silica lay 0.5 eV too low on silicon, on average, and 0.5 eV too high on germanium. Barriers for holes were 0.7 eV too high on average, and Al₂O₃'s and HfO₂'s on silicon 0.9 to 2.3 eV too high. Nine of the alloy channels weren't compared, SiGe among them. The channel's gap, which the barrier for electrons subtracts, is unchecked, as are the density, the permittivity and the bonds.", "properties": {}}, "caveats": ["The potential feels no long-range field, and it sets where the ions near the interface end up, and so the interface's dipole. Melting eight pairs again in r²SCAN moved their mean barriers by up to 0.7 eV, and the standard errors leave that out.", "A stack has a gap if r²SCAN gives it over 0.3 eV at its one k-point. The others are averaged in, and the mean is unsound if they are the majority.", "By our own rule, a cell is partly crystallised if its cations' strongest Bragg peak is over half a perfect crystal's. Glassy ones have 0.15 to 0.4 of it, and some lie between.", "The hybrid's gaps of these glasses can miss those of real films by about 2 eV either way. Silica's is 9.9 eV against a measured 8.9 (Afanas'ev and Stesmans, 2000)."], "this_stack": {"electron_barrier_ev": 2.235, "hole_barrier_ev": 3.97, "r2scan_gap_at_one_k_point_ev": 0.423}, "mean_of_all_stacks": {"electron_barrier_ev": 1.833, "hole_barrier_ev": 4.37, "percent_with_a_gap": 100.0}, "partly_crystallised": false, "strongest_bragg_peak_of_the_cations": 0.205, "mean_atom_of_the_channel_faces": {"bonds_to_insulator_anions": 2.0, "bonds_to_insulator_cations": 0.125, "bonds_along_the_face": 0.0, "share_with_under_four_bonds": 0.0}, "largest_force_left_ev_angstrom": 0.054, "quench_ps": 13.8, "structure_from_learned_potential": {"lattice_angstrom": [[11.106, 0.0, 0.0], [0.0, 11.106, 0.0], [0.0, 0.0, 32.833]], "sites_fractional": [["Si", 0.021, 0.0089, 0.4298], ["Ge", 0.2201, 0.2328, 0.4206], ["Si", 0.0323, 0.5125, 0.4287], ["Ge", 0.2334, 0.7381, 0.4238], ["Si", 0.5259, 0.9931, 0.4186], ["Ge", 0.7085, 0.2289, 0.4259], ["Si", 0.516, 0.5277, 0.4218], ["Ge", 0.7318, 0.7395, 0.4328], ["Si", 0.1141, 0.3756, 0.3791], ["Ge", 0.3794, 0.1172, 0.3829], ["Si", 0.1155, 0.8763, 0.3815], ["Ge", 0.3809, 0.6343, 0.3795], ["Si", 0.6132, 0.3774, 0.3807], ["Ge", 0.8783, 0.1233, 0.387], ["Si", 0.6345, 0.8612, 0.3775], ["Ge", 0.876, 0.6221, 0.3881], ["Si", 0.995, 0.2468, 0.3393], ["Ge", 0.2455, 0.9985, 0.3395], ["Si", 0.9975, 0.745, 0.3407], ["Ge", 0.2489, 0.5014, 0.3394], ["Si", 0.4974, 0.2481, 0.339], ["Ge", 0.7528, 0.0022, 0.3397], ["Si", 0.5034, 0.7513, 0.3364], ["Ge", 0.7504, 0.4995, 0.341], ["Si", 0.1223, 0.125, 0.296], ["Ge", 0.3778, 0.375, 0.296], ["Si", 0.1223, 0.625, 0.296], ["Ge", 0.3778, 0.875, 0.296], ["Si", 0.6223, 0.125, 0.296], ["Ge", 0.8778, 0.375, 0.296], ["Si", 0.6223, 0.625, 0.296], ["Ge", 0.8778, 0.875, 0.296], ["Si", 0.0027, 0.0, 0.2537], ["Ge", 0.2472, 0.25, 0.2537], ["Si", 0.0027, 0.5, 0.2537], ["Ge", 0.2472, 0.75, 0.2537], ["Si", 0.5027, 0.0, 0.2537], ["Ge", 0.7472, 0.25, 0.2537], ["Si", 0.5027, 0.5, 0.2537], ["Ge", 0.7472, 0.75, 0.2537], ["Si", 0.1223, 0.375, 0.2114], ["Ge", 0.3778, 0.125, 0.2114], ["Si", 0.1223, 0.875, 0.2114], ["Ge", 0.3778, 0.625, 0.2114], ["Si", 0.6223, 0.375, 0.2114], ["Ge", 0.8778, 0.125, 0.2114], ["Si", 0.6223, 0.875, 0.2114], ["Ge", 0.8778, 0.625, 0.2114], ["Si", 0.0027, 0.25, 0.1691], ["Ge", 0.2472, 0.0, 0.1691], ["Si", 0.0027, 0.75, 0.1691], ["Ge", 0.2472, 0.5, 0.1691], ["Si", 0.5027, 0.25, 0.1691], ["Ge", 0.7472, 0.0, 0.1691], ["Si", 0.5027, 0.75, 0.1691], ["Ge", 0.7472, 0.5, 0.1691], ["Si", 0.1223, 0.125, 0.1268], ["Ge", 0.3778, 0.375, 0.1268], ["Si", 0.1223, 0.625, 0.1268], ["Ge", 0.3778, 0.875, 0.1268], ["Si", 0.6223, 0.125, 0.1268], ["Ge", 0.8778, 0.375, 0.1268], ["Si", 0.6223, 0.625, 0.1268], ["Ge", 0.8778, 0.875, 0.1268], ["Si", 0.0103, 0.9921, 0.0825], ["Ge", 0.2512, 0.249, 0.0843], ["Si", 0.9981, 0.5061, 0.0859], ["Ge", 0.2485, 0.7491, 0.0827], ["Si", 0.5062, 0.9982, 0.0874], ["Ge", 0.7583, 0.2401, 0.0855], ["Si", 0.5084, 0.4978, 0.0834], ["Ge", 0.7529, 0.7411, 0.0831], ["Si", 0.1266, 0.3866, 0.0464], ["Ge", 0.3944, 0.1278, 0.0451], ["Si", 0.1164, 0.8605, 0.0361], ["Ge", 0.393, 0.6351, 0.0409], ["Si", 0.6373, 0.3674, 0.0452], ["Ge", 0.8982, 0.1248, 0.0405], ["Si", 0.6252, 0.8772, 0.0455], ["Ge", 0.9058, 0.6435, 0.0386], ["Si", 0.0104, 0.2732, 0.0019], ["Ge", 0.2726, 0.9892, 0.0058], ["Si", 0.0664, 0.7569, 0.9711], ["Ge", 0.2387, 0.5269, 0.0041], ["Si", 0.5451, 0.2223, 0.0038], ["Ge", 0.7493, 0.0063, 0.0032], ["Si", 0.4922, 0.7843, 0.9988], ["Ge", 0.7804, 0.4869, 0.0063], ["Al", 0.1801, 0.5233, 0.795], ["Al", 0.6458, 0.9663, 0.6221], ["Al", 0.3596, 0.8915, 0.7427], ["Al", 0.1396, 0.3596, 0.5057], ["Al", 0.133, 0.9025, 0.8909], ["O", 0.802, 0.4374, 0.5384], ["O", 0.3159, 0.1297, 0.6695], ["O", 0.9334, 0.7488, 0.952], ["O", 0.1365, 0.5313, 0.7446], ["Al", 0.2216, 0.2582, 0.6498], ["O", 0.5256, 0.9115, 0.5906], ["O", 0.5879, 0.9943, 0.8219], ["O", 0.7642, 0.0757, 0.6142], ["Al", 0.3715, 0.5126, 0.626], ["Al", 0.026, 0.42, 0.8452], ["O", 0.5041, 0.4426, 0.9073], ["O", 0.4204, 0.4707, 0.452], ["O", 0.4295, 0.0251, 0.7329], ["Al", 0.1882, 0.0485, 0.692], ["Al", 0.4405, 0.6582, 0.699], ["O", 0.319, 0.5975, 0.8852], ["O", 0.1702, 0.3706, 0.6859], ["Al", 0.5108, 0.7494, 0.5775], ["O", 0.9383, 0.4264, 0.6965], ["O", 0.2765, 0.0533, 0.9536], ["Al", 0.3853, 0.983, 0.5759], ["O", 0.6441, 0.3938, 0.7579], ["Al", 0.1826, 0.4099, 0.5834], ["O", 0.0425, 0.4351, 0.8983], ["Al", 0.3895, 0.4055, 0.4989], ["O", 0.0082, 0.2599, 0.7568], ["Mg", 0.9549, 0.552, 0.7431], ["Al", 0.7319, 0.7021, 0.8599], ["O", 0.6534, 0.6583, 0.5857], ["Al", 0.1373, 0.2294, 0.7904], ["O", 0.6853, 0.7514, 0.8109], ["O", 0.1657, 0.2023, 0.5283], ["O", 0.0116, 0.4518, 0.4752], ["O", 0.7488, 0.1765, 0.773], ["O", 0.8327, 0.9004, 0.5544], ["Al", 0.2946, 0.7319, 0.8565], ["Al", 0.6002, 0.5862, 0.633], ["Al", 0.3255, 0.1514, 0.5272], ["Al", 0.8702, 0.83, 0.9111], ["O", 0.268, 0.4243, 0.5342], ["O", 0.4675, 0.723, 0.8444], ["Al", 0.1922, 0.5246, 0.6942], ["O", 0.9035, 0.1873, 0.5572], ["Al", 0.9362, 0.5099, 0.5242], ["O", 0.0282, 0.7748, 0.6038], ["O", 0.5131, 0.5983, 0.7433], ["Al", 0.393, 0.8555, 0.4947], ["O", 0.9639, 0.9359, 0.4662], ["Mg", 0.1889, 0.5232, 0.9176], ["O", 0.9112, 0.5747, 0.6272], ["Al", 0.6705, 0.2504, 0.733], ["O", 0.8947, 0.66, 0.5281], ["Al", 0.0566, 0.6378, 0.6272], ["O", 0.7249, 0.8339, 0.7307], ["Al", 0.6553, 0.1333, 0.8178], ["O", 0.7887, 0.3835, 0.9065], ["Mg", 0.4863, 0.2804, 0.6004], ["Al", 0.873, 0.0342, 0.5765], ["O", 0.9637, 0.9304, 0.8843], ["O", 0.3456, 0.5443, 0.6805], ["O", 0.4461, 0.8092, 0.7775], ["O", 0.4818, 0.2753, 0.965], ["Al", 0.0325, 0.2989, 0.7051], ["O", 0.6214, 0.6124, 0.4405], ["O", 0.6475, 0.1269, 0.9906], ["O", 0.2891, 0.6339, 0.8037], ["O", 0.6166, 0.0977, 0.4337], ["O", 0.8876, 0.7021, 0.8687], ["O", 0.5675, 0.7613, 0.958], ["O", 0.1173, 0.6679, 0.6794], ["Al", 0.6637, 0.8318, 0.6835], ["Al", 0.9387, 0.3449, 0.9268], ["O", 0.816, 0.1228, 0.8414], ["Al", 0.5707, 0.3642, 0.807], ["Mg", 0.8881, 0.8236, 0.5042], ["O", 0.7682, 0.9391, 0.9541], ["O", 0.509, 0.2185, 0.7974], ["Al", 0.6607, 0.5286, 0.7286], ["O", 0.6438, 0.2508, 0.5609], ["Al", 0.8965, 0.2042, 0.7955], ["O", 0.2844, 0.2775, 0.9072], ["O", 0.1579, 0.3725, 0.816], ["O", 0.1408, 0.8443, 0.9414], ["O", 0.5704, 0.7008, 0.6732], ["O", 0.4726, 0.7611, 0.5273], ["O", 0.4311, 0.6552, 0.6114], ["O", 0.5233, 0.4514, 0.6224], ["Al", 0.7195, 0.2079, 0.643], ["O", 0.3377, 0.7749, 0.7056], ["O", 0.9392, 0.7501, 0.7835], ["Mg", 0.8387, 0.7483, 0.5912], ["O", 0.3566, 0.9938, 0.521], ["O", 0.1323, 0.6156, 0.4356], ["O", 0.3772, 0.872, 0.9818], ["O", 0.5636, 0.1713, 0.6399], ["O", 0.6447, 0.5854, 0.8785], ["Al", 0.589, 0.2911, 0.513], ["O", 0.5335, 0.4405, 0.5219], ["O", 0.7635, 0.2365, 0.692], ["O", 0.787, 0.5962, 0.75], ["O", 0.1807, 0.5421, 0.6145], ["Al", 0.7885, 0.7475, 0.7676], ["O", 0.2644, 0.188, 0.7648], ["O", 0.0498, 0.4187, 0.5485], ["O", 0.4339, 0.2454, 0.5029], ["O", 0.1193, 0.2714, 0.6069], ["O", 0.7002, 0.5137, 0.6747], ["Al", 0.6307, 0.8859, 0.9313], ["O", 0.5747, 0.9647, 0.6719], ["Al", 0.0623, 0.1768, 0.5691], ["O", 0.6947, 0.5281, 0.9647], ["O", 0.0897, 0.1665, 0.6819], ["O", 0.4911, 0.4983, 0.82], ["Al", 0.1921, 0.1672, 0.926], ["O", 0.118, 0.1166, 0.44], ["O", 0.0804, 0.2343, 0.9601], ["Al", 0.4173, 0.1671, 0.758], ["Al", 0.5538, 0.8483, 0.8162], ["Al", 0.1193, 0.9036, 0.6067], ["Al", 0.6623, 0.474, 0.917], ["Mg", 0.6623, 0.5489, 0.5371], ["Al", 0.8408, 0.4566, 0.6546], ["Al", 0.3927, 0.3567, 0.9332], ["O", 0.2951, 0.4563, 0.96], ["Al", 0.4779, 0.5647, 0.8714], ["O", 0.717, 0.8257, 0.8922], ["O", 0.0337, 0.1383, 0.819], ["Al", 0.4469, 0.6401, 0.7924], ["O", 0.0343, 0.0281, 0.5874], ["O", 0.7399, 0.8411, 0.6362], ["O", 0.1355, 0.6217, 0.9712], ["O", 0.3164, 0.3605, 0.617], ["O", 0.898, 0.3427, 0.828], ["O", 0.0442, 0.5625, 0.8213], ["Al", 0.1834, 0.8083, 0.6934], ["O", 0.9087, 0.3685, 0.9805], ["O", 0.2682, 0.7868, 0.4722], ["O", 0.519, 0.2181, 0.7182], ["O", 0.2043, 0.9312, 0.7316], ["O", 0.2667, 0.9007, 0.5928], ["Al", 0.9995, 0.7146, 0.831], ["O", 0.5167, 0.9806, 0.9195], ["O", 0.302, 0.8738, 0.8861], ["O", 0.2368, 0.3256, 0.4646], ["O", 0.6576, 0.2873, 0.8445], ["Al", 0.4832, 0.0995, 0.682], ["Al", 0.7933, 0.3035, 0.5663], ["Al", 0.8018, 0.2728, 0.8667], ["O", 0.4744, 0.9092, 0.4531], ["O", 0.1334, 0.7771, 0.8525], ["Al", 0.3725, 0.9412, 0.9284], ["O", 0.9245, 0.2106, 0.899], ["O", 0.1307, 0.068, 0.8898], ["O", 0.1372, 0.9237, 0.6609], ["Al", 0.9752, 0.0867, 0.8683], ["O", 0.7989, 0.3344, 0.6201], ["O", 0.7014, 0.2803, 0.4761], ["O", 0.3793, 0.1429, 0.5782]]}, "structure_after_r2scan": {"lattice_angstrom": [[11.106, 0.0, 0.0], [0.0, 11.106, 0.0], [0.0, 0.0, 32.833]], "sites_fractional": [["Si", 0.0164, 0.0055, 0.4286], ["Ge", 0.2131, 0.2294, 0.4196], ["Si", 0.0295, 0.5142, 0.4263], ["Ge", 0.2283, 0.7411, 0.4231], ["Si", 0.5233, 0.9943, 0.4182], ["Ge", 0.7048, 0.2295, 0.4254], ["Si", 0.5123, 0.5307, 0.4229], ["Ge", 0.7273, 0.7424, 0.4342], ["Si", 0.1123, 0.3751, 0.3779], ["Ge", 0.3752, 0.118, 0.3829], ["Si", 0.113, 0.8759, 0.3797], ["Ge", 0.3778, 0.6354, 0.379], ["Si", 0.6102, 0.3789, 0.3806], ["Ge", 0.8742, 0.1233, 0.3861], ["Si", 0.6335, 0.8615, 0.3774], ["Ge", 0.871, 0.6247, 0.3874], ["Si", 0.9934, 0.2458, 0.339], ["Ge", 0.2449, 0.9977, 0.3391], ["Si", 0.9951, 0.7433, 0.3405], ["Ge", 0.2482, 0.5006, 0.3393], ["Si", 0.496, 0.2475, 0.3396], ["Ge", 0.7504, 0.0008, 0.3395], ["Si", 0.503, 0.7523, 0.3366], ["Ge", 0.7489, 0.4991, 0.341], ["Si", 0.1223, 0.125, 0.296], ["Ge", 0.3778, 0.375, 0.296], ["Si", 0.1223, 0.625, 0.296], ["Ge", 0.3778, 0.875, 0.296], ["Si", 0.6223, 0.125, 0.296], ["Ge", 0.8778, 0.375, 0.296], ["Si", 0.6223, 0.625, 0.296], ["Ge", 0.8778, 0.875, 0.296], ["Si", 0.0027, 0.0, 0.2537], ["Ge", 0.2472, 0.25, 0.2537], ["Si", 0.0027, 0.5, 0.2537], ["Ge", 0.2472, 0.75, 0.2537], ["Si", 0.5027, 0.0, 0.2537], ["Ge", 0.7472, 0.25, 0.2537], ["Si", 0.5027, 0.5, 0.2537], ["Ge", 0.7472, 0.75, 0.2537], ["Si", 0.1223, 0.375, 0.2114], ["Ge", 0.3778, 0.125, 0.2114], ["Si", 0.1223, 0.875, 0.2114], ["Ge", 0.3778, 0.625, 0.2114], ["Si", 0.6223, 0.375, 0.2114], ["Ge", 0.8778, 0.125, 0.2114], ["Si", 0.6223, 0.875, 0.2114], ["Ge", 0.8778, 0.625, 0.2114], ["Si", 0.0027, 0.25, 0.1691], ["Ge", 0.2472, 0.0, 0.1691], ["Si", 0.0027, 0.75, 0.1691], ["Ge", 0.2472, 0.5, 0.1691], ["Si", 0.5027, 0.25, 0.1691], ["Ge", 0.7472, 0.0, 0.1691], ["Si", 0.5027, 0.75, 0.1691], ["Ge", 0.7472, 0.5, 0.1691], ["Si", 0.1223, 0.125, 0.1268], ["Ge", 0.3778, 0.375, 0.1268], ["Si", 0.1223, 0.625, 0.1268], ["Ge", 0.3778, 0.875, 0.1268], ["Si", 0.6223, 0.125, 0.1268], ["Ge", 0.8778, 0.375, 0.1268], ["Si", 0.6223, 0.625, 0.1268], ["Ge", 0.8778, 0.875, 0.1268], ["Si", 0.0065, 0.9947, 0.082], ["Ge", 0.2489, 0.2516, 0.0843], ["Si", 0.9956, 0.5075, 0.0857], ["Ge", 0.2471, 0.7507, 0.0822], ["Si", 0.5022, 0.0018, 0.0871], ["Ge", 0.7562, 0.2426, 0.0856], ["Si", 0.5053, 0.5, 0.0837], ["Ge", 0.75, 0.7434, 0.0833], ["Si", 0.1224, 0.3871, 0.0457], ["Ge", 0.3907, 0.1323, 0.044], ["Si", 0.1138, 0.8631, 0.0351], ["Ge", 0.3901, 0.6348, 0.0395], ["Si", 0.6338, 0.3705, 0.0455], ["Ge", 0.8936, 0.1287, 0.0396], ["Si", 0.6222, 0.8803, 0.0456], ["Ge", 0.9044, 0.6484, 0.0381], ["Si", 0.0089, 0.274, 0.0003], ["Ge", 0.271, 0.9913, 0.0049], ["Si", 0.0631, 0.7634, 0.9704], ["Ge", 0.2331, 0.528, 0.0029], ["Si", 0.5404, 0.2296, 0.0036], ["Ge", 0.7412, 0.0132, 0.0032], ["Si", 0.4898, 0.7872, 0.9991], ["Ge", 0.7729, 0.4947, 0.0072], ["Al", 0.1735, 0.5294, 0.7933], ["Al", 0.6359, 0.9752, 0.6217], ["Al", 0.3508, 0.8948, 0.7405], ["Al", 0.1422, 0.3633, 0.5038], ["Al", 0.129, 0.9093, 0.889], ["O", 0.8031, 0.4303, 0.5369], ["O", 0.3075, 0.1323, 0.6674], ["O", 0.93, 0.7551, 0.9509], ["O", 0.1277, 0.5371, 0.7431], ["Al", 0.2123, 0.2608, 0.6484], ["O", 0.5207, 0.9153, 0.589], ["O", 0.5829, 0.0004, 0.82], ["O", 0.7626, 0.0766, 0.6132], ["Al", 0.3633, 0.514, 0.6246], ["Al", 0.0204, 0.4271, 0.8438], ["O", 0.4965, 0.4518, 0.906], ["O", 0.4144, 0.4808, 0.4539], ["O", 0.4177, 0.0302, 0.7315], ["Al", 0.1793, 0.0503, 0.6894], ["Al", 0.4324, 0.6613, 0.6967], ["O", 0.3121, 0.6063, 0.8829], ["O", 0.1608, 0.3744, 0.684], ["Al", 0.5054, 0.7523, 0.5761], ["O", 0.9307, 0.4313, 0.6949], ["O", 0.2756, 0.0521, 0.9525], ["Al", 0.3814, 0.9861, 0.5732], ["O", 0.6349, 0.3984, 0.755], ["Al", 0.1787, 0.4115, 0.5816], ["O", 0.0355, 0.4457, 0.8971], ["Al", 0.3994, 0.4205, 0.5022], ["O", 0.0005, 0.2653, 0.7553], ["Mg", 0.9468, 0.5608, 0.7404], ["Al", 0.727, 0.71, 0.8584], ["O", 0.6494, 0.6624, 0.5843], ["Al", 0.1299, 0.2355, 0.7887], ["O", 0.6805, 0.7585, 0.8093], ["O", 0.1653, 0.2077, 0.5277], ["O", 0.0075, 0.4532, 0.4724], ["O", 0.7424, 0.1823, 0.7715], ["O", 0.8297, 0.8995, 0.5534], ["Al", 0.2888, 0.7399, 0.8537], ["Al", 0.5915, 0.5871, 0.6304], ["Al", 0.3259, 0.1606, 0.5259], ["Al", 0.8678, 0.8347, 0.9095], ["O", 0.2693, 0.4298, 0.5333], ["O", 0.4615, 0.7301, 0.8419], ["Al", 0.184, 0.5277, 0.6929], ["O", 0.9006, 0.186, 0.5554], ["Al", 0.9319, 0.506, 0.5207], ["O", 0.0239, 0.7756, 0.6008], ["O", 0.505, 0.6024, 0.7411], ["Al", 0.3854, 0.8618, 0.4935], ["O", 0.9585, 0.9317, 0.4647], ["Mg", 0.1816, 0.5367, 0.9165], ["O", 0.906, 0.5774, 0.6248], ["Al", 0.6625, 0.2537, 0.7312], ["O", 0.868, 0.6507, 0.5224], ["Al", 0.052, 0.6388, 0.6244], ["O", 0.7201, 0.839, 0.7285], ["Al", 0.6483, 0.1405, 0.816], ["O", 0.7786, 0.3929, 0.9041], ["Mg", 0.4819, 0.2801, 0.6], ["Al", 0.8701, 0.0338, 0.5753], ["O", 0.9585, 0.9386, 0.8832], ["O", 0.337, 0.5469, 0.6789], ["O", 0.4407, 0.8145, 0.7749], ["O", 0.4788, 0.2899, 0.9656], ["Al", 0.0237, 0.3024, 0.7035], ["O", 0.6189, 0.6143, 0.4412], ["O", 0.6401, 0.1327, 0.9893], ["O", 0.283, 0.6401, 0.8013], ["O", 0.613, 0.0994, 0.4336], ["O", 0.8834, 0.7109, 0.8664], ["O", 0.5648, 0.7636, 0.9582], ["O", 0.1098, 0.6701, 0.6769], ["Al", 0.6547, 0.8337, 0.682], ["Al", 0.926, 0.3599, 0.9242], ["O", 0.8099, 0.1311, 0.8406], ["Al", 0.5633, 0.3704, 0.8044], ["Mg", 0.876, 0.8218, 0.5024], ["O", 0.7631, 0.9453, 0.9545], ["O", 0.5029, 0.2244, 0.7947], ["Al", 0.6523, 0.5329, 0.7255], ["O", 0.6416, 0.2515, 0.5607], ["Al", 0.8898, 0.2103, 0.794], ["O", 0.2842, 0.2764, 0.9063], ["O", 0.1504, 0.3788, 0.8142], ["O", 0.1371, 0.8461, 0.9387], ["O", 0.565, 0.7007, 0.6719], ["O", 0.4603, 0.7675, 0.5268], ["O", 0.4284, 0.6555, 0.6101], ["O", 0.5149, 0.4507, 0.6218], ["Al", 0.7171, 0.2083, 0.6417], ["O", 0.3301, 0.7783, 0.7032], ["O", 0.933, 0.7498, 0.7806], ["Mg", 0.8284, 0.7551, 0.5928], ["O", 0.3539, 0.0031, 0.5183], ["O", 0.128, 0.618, 0.434], ["O", 0.3741, 0.8723, 0.9817], ["O", 0.5616, 0.1641, 0.6378], ["O", 0.6374, 0.5955, 0.8776], ["Al", 0.5936, 0.3008, 0.5131], ["O", 0.5462, 0.4534, 0.5213], ["O", 0.7573, 0.2368, 0.6908], ["O", 0.7775, 0.601, 0.7474], ["O", 0.1778, 0.5455, 0.6118], ["Al", 0.7814, 0.7517, 0.7655], ["O", 0.2575, 0.1978, 0.7629], ["O", 0.0508, 0.4252, 0.5455], ["O", 0.4364, 0.2593, 0.5044], ["O", 0.1107, 0.2748, 0.6051], ["O", 0.6943, 0.5157, 0.6719], ["Al", 0.6283, 0.8886, 0.9314], ["O", 0.5617, 0.9632, 0.6712], ["Al", 0.0592, 0.1776, 0.5672], ["O", 0.6923, 0.5326, 0.9641], ["O", 0.0816, 0.1695, 0.6803], ["O", 0.4859, 0.5054, 0.8181], ["Al", 0.1919, 0.1674, 0.9256], ["O", 0.1142, 0.1115, 0.4388], ["O", 0.0881, 0.2213, 0.9632], ["Al", 0.4093, 0.1732, 0.7557], ["Al", 0.548, 0.8545, 0.8136], ["Al", 0.1162, 0.9036, 0.6037], ["Al", 0.6533, 0.484, 0.9161], ["Mg", 0.6834, 0.5634, 0.5333], ["Al", 0.8351, 0.4599, 0.6525], ["Al", 0.3873, 0.3623, 0.9319], ["O", 0.2866, 0.4618, 0.9575], ["Al", 0.4711, 0.5726, 0.8695], ["O", 0.7141, 0.8304, 0.892], ["O", 0.0271, 0.1444, 0.8176], ["Al", 0.4406, 0.6455, 0.79], ["O", 0.0317, 0.0289, 0.5854], ["O", 0.7308, 0.8479, 0.6352], ["O", 0.1309, 0.6272, 0.971], ["O", 0.3088, 0.3613, 0.6159], ["O", 0.892, 0.3508, 0.8262], ["O", 0.0421, 0.5704, 0.8212], ["Al", 0.176, 0.8106, 0.6911], ["O", 0.9104, 0.3686, 0.978], ["O", 0.259, 0.7948, 0.4711], ["O", 0.5119, 0.22, 0.7155], ["O", 0.1948, 0.9329, 0.7292], ["O", 0.2629, 0.9016, 0.5891], ["Al", 0.995, 0.7222, 0.8285], ["O", 0.5133, 0.981, 0.9191], ["O", 0.2978, 0.8787, 0.8843], ["O", 0.2312, 0.3218, 0.4625], ["O", 0.6511, 0.2949, 0.8419], ["Al", 0.4741, 0.0996, 0.6805], ["Al", 0.7917, 0.3012, 0.5658], ["Al", 0.7947, 0.2808, 0.8647], ["O", 0.4725, 0.908, 0.4522], ["O", 0.1283, 0.788, 0.8492], ["Al", 0.3694, 0.9407, 0.9273], ["O", 0.9214, 0.2227, 0.8976], ["O", 0.1265, 0.0738, 0.8886], ["O", 0.1335, 0.9253, 0.6577], ["Al", 0.971, 0.0954, 0.8677], ["O", 0.7969, 0.3346, 0.6191], ["O", 0.7017, 0.2832, 0.4751], ["O", 0.3756, 0.1455, 0.5771]]}, "definitions": "The barrier for holes is the channel's valence edge less the insulator's, and that for electrons is the insulator's conduction edge less the channel's. By our own rule, the glass's valence edge passes over one filled level for every 20 anions, which in oxides usually puts it 0.2 to 0.7 eV under the highest, and with nitrogen can put it further. Its conduction edge passes over up to as many empty levels that are spread over fewer than ten atoms.", "run_times": ["r²SCAN and HSE06 on the channel's crystal in our DFT code (8 atoms): 40 s on 16 vCPUs (AMD EPYC).", "melt, quench and vibrations of the glass with PET-MAD, 6 runs (125 atoms): 3,907 to 4,171 s each on 4 vCPUs (AMD EPYC).", "r²SCAN relaxation of the glass in our DFT code, 6 runs (125 atoms): 93 to 195 s each on 16 vCPUs (AMD EPYC).", "levels of the glass in our DFT code, once with HSE06 and twice with dielectric-dependent PBE0, 6 runs (125 atoms): 194 to 330 s each on 16 vCPUs (AMD EPYC).", "melt and quench of the insulator on the channel with PET-MAD, 10 runs (251 atoms): 583 to 1,662 s each on 16 vCPUs (AMD EPYC, Intel Xeon).", "r²SCAN relaxation of the stack in our DFT code, 10 runs (251 atoms): 136 to 243 s each on 16 vCPUs (AMD EPYC, Intel Xeon)."]}